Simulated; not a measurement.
{"formula": "Sc5Bi4", "space_group": "I4/m", "property": "plasma frequency and Fermi velocity", "method": {"name": "r²SCAN+rVV10", "program": "The DFT code and BoltzTraP2 26.3.1", "known_error": "In our tests on 28 metals, its plasma frequencies missed the measured ones by 13% in the median and were mostly too high, most of all in the magnets Fe and FeSn, at 1.7 and 2.6 times the measured."}, "notes": ["BoltzTraP2 interpolated the bands from 294 irreducible k-points. The sums over the Fermi surface are at 300 K, without spin–orbit coupling. The plasma frequency is Drude's, unscreened. All electrons are taken to have one mean free path λ, which isn't calculated. Correlations that make electrons heavier are left out.", "These are the figures of the magnetic order that is given, and can change much with that order."], "caution": "The crystal's structure or ground state is in some doubt; see the notes after the results.", "structure": {"cell": {"a": 11.248, "c": 4.193}, "sites": [["Sc", "2a", 0, 0, 0], ["Sc", "8h", 0.2994, 0.3902, 0], ["Bi", "8h", 0.0726, 0.2601, 0]], "relaxed_in": "r²SCAN+rVV10", "starting_structure": "a calculated one from the Alexandria database"}, "values": {"plasma_frequency_eV": 1.25, "rms_fermi_velocity_1e5_m_per_s": 1.88, "resistivity_times_mean_free_path_1e-16_ohm_m2": 63.2, "lowest_plasma_frequency_eV": 0.74, "highest_plasma_frequency_eV": 1.89, "resistivity_times_mean_free_path_along_best_axis_1e-16_ohm_m2": 29.2, "resistivity_times_mean_free_path_along_worst_axis_1e-16_ohm_m2": 152, "spin_polarisation_of_current_percent": 33}, "ground_state": {"method": "r²SCAN+rVV10", "program": "dft", "energy_above_hull_meV_per_atom": 112, "magnetic_order": "ferromagnetic", "kind_of_order_is_decided_in_this_method": false}, "notes_on_the_results": {"notes": ["The plasma frequency is 0.74 eV in the ab plane and 1.89 along c, with a root mean square of 1.25.", "The resistivity times λ is 152 × 10⁻¹⁶ Ω m² in the ab plane and 29.2 along c, with a harmonic mean of 63.2.", "The mean plasma frequency is 1.02 eV for the majority spin and 0.72 eV for the minority spin, which add in squares. In these sums the two spins have 0.21 and 0.29 states per eV and atom, with root-mean-square velocities of 2.38 and 1.42 × 10⁵ m/s. With one relaxation time, the current's spin polarisation is 33%, in favour of the majority spin.", "The remaining notes are on the crystal's structure and ground state.", "The magnetic order is undecided, since the lowest states are too close to rank with confidence. DFT often gives a metal weak moments that the real one lacks, so this one's may not be real."]}, "run_times": {"this_property": ["r²SCAN+rVV10 single point with band energies, 5 runs (9 atoms, 375 k-points, spin-polarised): from 21 s (bands at 143 k-points) to 79 s (bands at 320 k-points) on 16 vCPUs, summing to 3.4 min.", "BoltzTraP2, band interpolation and Boltzmann transport, 3 runs (9 atoms, 10 bands): from 3 s (53 irreducible k-points) to 4 s (294 irreducible k-points) on 4 vCPUs (AMD EPYC), summing to 10 s.", "Together these used 56 vCPU-minutes."]}}